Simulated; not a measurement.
{"material": "amorphous Co₇₃Ta₁₇Cu₁₀", "nominal_atomic_percent": {"Co": 73.0, "Cu": 10.0, "Ta": 17.0}, "how_its_cells_were_made": "The learned potential PET-OMat-S 1.0 cooled 4 melts of about 100 atoms (starting temperature 1900 to 2100 K) at 15 to 16 K/ps, with its pressure corrected to DFT's, to 45% of their starting temperature, and then to 300 K in a few ps. VASP, in r²SCAN at one k-point, with collinear spin from a ferromagnetic start, then relaxed each glass's atoms and volume at 0 K. So fast a quench leaves more disorder than a real glass has, and the composition may really crystallise or unmix.", "cell": "Number 1 of 4. One cell's values scatter about the glass's.", "atoms_in_the_cell": {"Co": 73, "Cu": 10, "Ta": 17}, "structure": {"method": "A learned potential's quench, relaxed in r²SCAN by VASP.", "cubic_cell_side_angstrom": 10.663, "positions_angstrom": {"Co": [[1.86, 6.61, 4.24], [3.6, 0.8, 2.61], [8.7, 9.25, 5.01], [0.67, 10.54, 9.22], [4.41, 8.99, 10.44], [6.1, 6.29, 3.58], [10.47, 4.07, 9.58], [4.69, 4.36, 5.58], [2.97, 9.47, 8.72], [4.52, 1.49, 6.31], [8.2, 4.7, 2.63], [1.38, 10.65, 2.87], [7.04, 6.0, 8.51], [7.7, 10.45, 8.28], [2.48, 2.91, 6.35], [9.68, 0.41, 3.11], [4.22, 6.8, 5.49], [1.63, 5.13, 2.23], [9.92, 7.59, 0.74], [3.52, 2.5, 9.78], [0.82, 8.19, 8.54], [3.94, 2.58, 4.21], [2.27, 4.33, 8.52], [1.89, 8.64, 10.66], [7.74, 5.07, 0.03], [0.76, 6.02, 7.78], [4.57, 5.62, 7.81], [3.68, 4.91, 10.24], [4.79, 0.09, 4.45], [5.78, 1.68, 2.9], [6.8, 3.08, 1.28], [2.61, 7.64, 6.84], [7.22, 0.17, 4.0], [1.98, 4.0, 4.37], [5.44, 6.66, 10.06], [3.44, 9.3, 1.89], [4.14, 7.74, 3.4], [10.54, 8.69, 3.52], [7.84, 6.71, 1.9], [5.23, 1.15, 0.57], [3.96, 9.84, 6.53], [6.81, 2.02, 7.62], [2.7, 1.04, 7.88], [2.41, 5.33, 6.25], [1.62, 3.63, 0.4], [6.36, 2.31, 5.24], [7.3, 1.68, 9.9], [7.62, 0.83, 1.57], [3.86, 5.25, 3.5], [7.67, 7.43, 10.35], [4.35, 3.25, 7.72], [5.66, 10.04, 2.26], [5.73, 5.27, 1.4], [10.28, 6.52, 2.82], [6.46, 4.24, 7.05], [1.53, 7.84, 2.14], [8.9, 5.65, 6.78], [7.33, 4.77, 4.9], [6.35, 10.54, 6.36], [0.22, 10.39, 5.07], [5.86, 3.94, 3.39], [9.86, 5.2, 0.93], [9.13, 0.42, 10.53], [1.15, 2.23, 9.17], [6.39, 6.46, 6.18], [1.59, 9.78, 6.89], [9.93, 9.83, 7.36], [0.57, 1.21, 6.95], [8.36, 6.93, 4.47], [8.99, 2.9, 0.41], [2.38, 0.91, 5.07], [9.45, 1.62, 8.5], [5.88, 7.87, 1.56]], "Cu": [[9.44, 6.36, 9.12], [1.82, 2.36, 2.66], [8.32, 3.81, 8.61], [10.43, 3.43, 2.45], [0.05, 9.79, 1.08], [8.55, 3.27, 6.19], [9.35, 8.94, 9.51], [0.31, 1.53, 0.92], [3.13, 7.06, 9.13], [0.11, 2.24, 4.67]], "Ta": [[0.02, 7.64, 5.9], [0.19, 3.67, 7.12], [2.45, 9.07, 4.53], [5.06, 0.58, 8.74], [6.15, 8.57, 4.76], [2.66, 0.53, 0.18], [5.83, 3.74, 9.72], [1.14, 6.12, 10.4], [8.25, 2.46, 3.53], [8.09, 8.07, 7.24], [6.81, 9.7, 10.47], [8.72, 0.84, 6.03], [10.13, 4.95, 4.65], [5.33, 8.26, 7.93], [8.26, 9.06, 2.35], [3.59, 6.69, 1.26], [4.0, 3.29, 1.55]]}}, "density": {"method": "The volume that VASP's r²SCAN gave after the learned potential's quench.", "known_error": "Against 31 measured amorphous metals it was 3% high on average, and its root-mean-square error in a change was 9%.", "g_per_cm3": 11.0}}